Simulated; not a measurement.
{"formula": "Sr2YIrO6", "space_group": "Fm-3m", "property": "plasma frequency and Fermi velocity", "method": {"name": "r²SCAN", "program": "The DFT code and BoltzTraP2 26.3.1", "known_error": "In our tests on 28 metals, its plasma frequencies missed the measured ones by 13% in the median and were mostly too high, most of all in the magnets Fe and FeSn, at 1.7 and 2.6 times the measured."}, "notes": ["BoltzTraP2 interpolated the bands from 328 irreducible k-points. The sums over the Fermi surface are at 300 K, without spin–orbit coupling. The plasma frequency is Drude's, unscreened. All electrons are taken to have one mean free path λ, which isn't calculated. Correlations that make electrons heavier are left out.", "These are the figures of the magnetic order that is given, and can change much with that order.", "The remaining notes are on the crystal's structure and ground state.", "Without a U, r²SCAN can turn an insulating oxide or halide with moments into a metal.", "The magnetic orders were compared without spin–orbit coupling, which is strong on Ir, and can change which is lowest.", "r²SCAN can give a metal moments that are too large, or that the real one lacks, and can choose the wrong order."], "caution": "The crystal's structure or ground state is in some doubt; see the notes after the results.", "structure": {"cell": {"a": 8.234}, "sites": [["Sr", "8c", 0.25, 0.25, 0.25], ["Y", "4a", 0, 0, 0], ["Ir", "4b", 0.5, 0.5, 0.5], ["O", "24e", 0.2641, 0, 0]], "relaxed_in": "r²SCAN", "starting_structure": "a calculated one from the Open Quantum Materials Database"}, "values": {"plasma_frequency_eV": 2.1, "rms_fermi_velocity_1e5_m_per_s": 2.86, "resistivity_times_mean_free_path_1e-16_ohm_m2": 34.4, "spin_polarisation_of_current_percent": -100}, "ground_state": {"method": "r²SCAN", "program": "dft", "energy_above_hull_meV_per_atom": 33, "magnetic_order": "ferromagnetic"}, "notes_on_the_results": {"notes": ["The mean plasma frequency is 0.00 eV for the majority spin and 2.10 eV for the minority spin, which add in squares. In these sums the two spins have 0.00 and 0.29 states per eV and atom. With one relaxation time, the current's spin polarisation is 100%, in favour of the minority spin.", "The remaining notes are on the crystal's structure and ground state.", "The crystal lies 33 meV per atom above another structure of this formula, one from the Materials Project in space group P2_1/c.", "The Ir ions lie on a symmetry axis and, by a rough count from the net moment, may have their d level partly filled. Uniform strains that split it led to no clearly lower state, but no run started from a Jahn–Teller distortion that alternates from ion to ion. So r²SCAN could have missed a gap that needs such a distortion, or an order of the orbitals or charges.", "Spin–orbit coupling takes the ground state's density of states at the Fermi level from 0.28 to 0.22 per eV per atom.", "By the formula's charges, its Ir has four 5d electrons, and in an octahedron spin–orbit coupling usually leaves such an ion with no moment (J = 0). So the real crystal may well have no moments on Ir, and no order of them. In our tests K₂OsBr₆ and Ba₂YIrO₆ kept their moments even with the coupling, though both are really non-magnetic (Warzanowski et al., doi:10.1103/PhysRevB.108.125120, 2023; and Hammerath et al., arXiv:1707.06027, 2017)."]}, "run_times": {"this_property": ["r²SCAN single point with band energies, 7 runs (10 atoms, 1,024 k-points, spin-polarised): from 6 s (bands at 29 k-points) to 25 s (bands at 328 k-points) on 16 vCPUs, summing to 1.9 min.", "BoltzTraP2, band interpolation and Boltzmann transport, 4 runs (10 atoms, 5 bands): from 3 s (29 irreducible k-points) to 5 s (328 irreducible k-points) on 4 vCPUs (AMD EPYC), summing to 16 s.", "Together these used 31 vCPU-minutes."]}}